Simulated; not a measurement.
{"formula": "Li8Sb2Te", "space_group": "Immm", "property": "orbital make-up of the electronic states", "method": {"name": "r²SCAN, with Löwdin's projections of the states", "program": "our DFT code", "known_error": "In our tests on 61 crystals, our DFT code and VASP agreed within 0.05 eV on a centre and 1 point on a share nine times in ten, but another choice of orbitals often changes a share by 10 to 60% of itself, and typically moves a centre by 0.1 eV, or by 0.3 for an early metal's d and 0.7 for a metal's p."}, "notes": ["Our DFT code projects the states on free atoms' orbitals, made orthogonal by Löwdin's method, and our own script averages over energy, so counts and shares are approximate.", "A shell's centre is the mean energy of the middle 80% of its filled states, over all its element's atoms, and its marks are the means around their 10% and 90% points. Its count includes its share of the bonds, so a formally empty shell has one too.", "Energies are from the valence-band top, and states are counted down to −17 eV. A shell may have gaps between its marks, so its centre is a mean and needn't be a level. Weight in a distant band can pull a mark far out, and the centre too.", "The shares of the highest filled and the lowest empty state are means over any states that are degenerate with them. Those within 0.3 eV can differ, since a flatter band nearby can outweigh that state.", "These states are calculated without spin–orbit coupling, which would split Sb 5p and Te 5p.", "The remaining notes are on the crystal's structure and ground state.", "The gap in r²SCAN is typically 20 to 30% too narrow, by our tests.", "With spin–orbit coupling a gap in r²SCAN is usually too narrow, so it needn't be nearer the real one than the gap without."], "caution": "Some of these results are doubtful; see the notes after them.", "structure": {"cell": {"a": 4.646, "b": 6.481, "c": 14.038}, "sites": [["Li", "4g", 0, 0.2785, 0], ["Li", "4i", 0, 0, 0.1846], ["Li", "8l", 0, 0.236, 0.3435], ["Sb", "4j", 0.5, 0, 0.324], ["Te", "2b", 0, 0.5, 0.5]], "relaxed_in": "r²SCAN", "starting_structure": "a calculated one from the Alexandria database"}, "values": {"filled_shells": {"Sb 5s": {"electrons_per_atom": 1.6, "centre_eV": -8.59, "lower_mark_eV": -8.9, "upper_mark_eV": -7.2}, "Sb 5p": {"electrons_per_atom": 4.9, "centre_eV": -1.63, "lower_mark_eV": -3.0, "upper_mark_eV": -0.6}, "Te 5s": {"electrons_per_atom": 1.8, "centre_eV": -11.36, "lower_mark_eV": -11.5, "upper_mark_eV": -10.4}, "Te 5p": {"electrons_per_atom": 5.3, "centre_eV": -3.0, "lower_mark_eV": -3.8, "upper_mark_eV": -1.5}}, "shares_within_0.3_eV_of_the_valence_band_top_percent": {"Sb 5p": 87, "Te 5p": 7, "the rest": 5}, "shares_within_0.3_eV_of_the_conduction_band_bottom_percent": {"Sb 5s": 3, "Sb 5p": 3, "Te 5s": 2, "Te 5p": 1, "the rest": 92}, "shares_of_the_highest_filled_state_percent": {"Sb 5p": 97, "the rest": 3}, "shares_of_the_lowest_empty_state_percent": {"Sb 5s": 3, "Sb 5p": 2, "Te 5s": 2, "the rest": 94}}, "ground_state": {"method": "r²SCAN", "program": "our DFT code", "energy_above_hull_meV_per_atom": 23, "magnetic_order": "none"}, "notes_on_the_results": {"notes": ["The rest of the states lies in shells that aren't named, such as most elements' outer s, or in no orbital, as between the atoms. At the conduction-band bottom it is so large that the named shells are a poor description. Most metals' empty p shells aren't projected on, so their neighbours' counts and shares take in part of that weight."]}, "run_times": {"this_property": ["Our DFT code, r²SCAN single point with density of states (11 atoms, 6×6×6 k-mesh, 13×13×13 k-mesh for the density of states): 13 s on 16 vCPUs (AMD EPYC)."]}}